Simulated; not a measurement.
{"fragment": "N", "formula": "N", "face": "W(110)", "about": "Part of a network of reactions for the thermal atomic layer deposition of W on itself. The slab was cut from the crystal at rev-vdW-DF2's lattice (a = 3.172 Å), and is 6.7 Å thick, with its lowest 50% of atoms held. In rev-vdW-DF2's tests of this slab with Cl, CO and an adatom, a finer k-mesh than the energies' moved an energy of adsorption by up to 0.04 eV (2.1%), a wider cell (where the site was the same) by 0.010 eV (0.5%), and more held layers by 0.02 eV (0.8%), where the percentages are of those energies' mean size.", "method": "Plane-wave PAW DFT. rev-vdW-DF2 made the structures and vibrations, from starts that learned potentials proposed, and r²SCAN+rVV10, optB88-vdW and RPBE are single points on those structures. optB88-vdW is close kin to rev-vdW-DF2, so their agreement shows little, and RPBE has no dispersion, so it binds large fragments too weakly. A star marks what is adsorbed. Each fragment is alone in its cell on a clean face, where a film that grows is crowded and rough. Energies are electronic, with no zero-point energy unless they say so. The slab is W64, with its lowest 32 atoms held, in a cell of 1.14 nm² by 20 Å, with a dipole correction. Its k-mesh is 3×3 for structures and 3×3 for energies, which are extrapolated from a Gaussian smearing of 0.2 eV. Each energy had a search for lower electronic states. rev-vdW-DF2's also tested for a magnet, and the other methods have spin only where it found one. Free molecules and solids were relaxed in rev-vdW-DF2 too, in cells and meshes of their own, and each method has one cutoff for them and the slab. Atoms count as bonded within 1.22 times the sum of their covalent radii plus 0.1 Å, and hollows of different stacking aren't told apart. Wavenumbers are with the slab held still, so by the reduced mass the stretch of a bond to one of its atoms is too low, by up to about half where that atom is much the lighter.", "search": "The learned potential PET-MAD relaxed 32 starts, which were made by docking it at random sites. Another learned potential relaxed 48 more starts. DFT relaxed 2 of the proposed structures.", "known_errors": ["Against 9 binding energies of H, O and small molecules on Ru, Rh and Ir, derived from measurements, the mean absolute error was 0.33 eV (29% of the mean size) in rev-vdW-DF2, 0.49 (43%) in r²SCAN+rVV10, 0.33 (29%) in optB88-vdW and 0.29 (25%) in RPBE. In rev-vdW-DF2, all of them were too strong. RPBE's error is mostly that of NH₃ and two alkanes, which it binds too weakly or not at all. In rev-vdW-DF2, 7 differences between them of over 0.2 eV (0.61 on average) were 25% off, and 100% had the right sign. So rev-vdW-DF2 missed our pass mark (0.2 eV and 25%, with differences under 50% off and 85% right in sign). Trends between faces are barely tested. No measured case had a halogen, a precursor or a large ligand, or was on Mo or a compound.", "A random 75 early fragments were searched again, about three times as hard and from another seed. In rev-vdW-DF2 that found a state over 0.1 eV lower (3% of a mean formation energy) in 6 of them, by at most 0.8 eV. The larger ones among them had had about 50 to 65 starts on PET-MAD, where later ones have 112."], "formation_energy_eV": {"reaction": "NH3(g) → N* + 1.5 H2(g)", "rev-vdW-DF2": -1.09, "r²SCAN+rVV10": -1.17, "optB88-vdW": -1.12, "RPBE": -0.72, "range": "0.45 eV, 44% of their mean size (0.08 eV without RPBE)", "signs": "agree"}, "in_rev-vdW-DF2": {"bonded": "N to 3 W", "bonds_to_the_slab_Å": {"N1–W(s)": [1.98, 1.98, 2.09]}, "bader_charge_e": -1.29, "work_function_eV": {"clean": 5.02, "with_it": 5.08}, "d_band_centre_of_the_bonded_atoms_when_clean_eV": 0.0, "largest_move_of_a_slab_atom_Å": 0.09, "wavenumbers_cm-1": "257 477 566", "poses_and_their_eV_above_it_on_the_structures_mesh": [["N to 3 W", 0.0], ["N to 4 W", 0.03]], "structure_Å": "N1 0.00 0.00 1.15; W(s) -0.47 -1.59 0.06; W(s) -1.45 1.03 0.04; W(s) 1.34 0.97 0.06"}, "run_times": ["a search for a fragment's poses with the learned potential PET-MAD (65 atoms): 28 s on 16 vCPUs (AMD EPYC).", "relaxations with a learned potential, and not DFT (65 atoms): 2 s on one shared H100.", "rev-vdW-DF2 relaxation of a slab, 3 runs (64 to 65 atoms): 78 to 145 s each on 16 vCPUs (AMD EPYC, Intel Xeon).", "rev-vdW-DF2 single point on a slab, with a search for lower electronic states, 4 runs (64 to 65 atoms): 62 to 952 s each on 16 vCPUs (AMD EPYC, Intel Xeon).", "r²SCAN+rVV10 single point on a slab, with a search for lower electronic states, 2 runs (64 to 65 atoms): 130 to 177 s each on 16 vCPUs (AMD EPYC, Intel Xeon).", "optB88-vdW single point on a slab, with a search for lower electronic states, 2 runs (64 to 65 atoms): 41 to 53 s each on 16 vCPUs (AMD EPYC, Intel Xeon).", "RPBE single point on a slab, with a search for lower electronic states, 2 runs (64 to 65 atoms): 31 to 32 s each on 16 vCPUs (AMD EPYC, Intel Xeon).", "rev-vdW-DF2 force constants of an adsorbate by finite differences in the DFT code (65 atoms): 122 s on 16 vCPUs (AMD EPYC)."]}